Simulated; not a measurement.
{"formula": "HfAu4In", "space_group": "C2/m", "property": "orbital make-up of the electronic states", "method": {"name": "r²SCAN, with Löwdin's projections of the states", "program": "our DFT code", "known_error": "In our tests on 61 crystals, our DFT code and VASP agreed within 0.05 eV on a centre and 1 point on a share nine times in ten, but another choice of orbitals often changes a share by 10 to 60% of itself, and typically moves a centre by 0.1 eV, or by 0.3 for an early metal's d and 0.7 for a metal's p."}, "notes": ["Our DFT code projects the states on free atoms' orbitals, made orthogonal by Löwdin's method, and our own script averages over energy, so counts and shares are approximate.", "A shell's centre is the mean energy of the middle 80% of its filled states, over all its element's atoms, and its marks are the means around their 10% and 90% points. Its count includes its share of the bonds, so a formally empty shell has one too.", "Energies are from the Fermi level, and states are counted down to −12 eV, or −17 for Hf 5d, In 5s and In 5p. A shell may have gaps between its marks, so its centre is a mean and needn't be a level. Weight in a distant band can pull a mark far out, and the centre too.", "Densities of states are of both spins, and are converged to about 5%, except beside narrow peaks and in dips. Those at the Fermi level are averaged over about 0.1 eV, so beside a steep edge they take in its tail.", "The rest of the states lies in shells that aren't named, such as most elements' outer s, or in no orbital, as between the atoms. Most metals' empty p shells aren't projected on, so their neighbours' counts and shares take in part of that weight.", "These states are calculated without spin–orbit coupling, which would split Au 5d, Hf 5d and In 5p."], "structure": {"cell": {"a": 9.301, "b": 3.668, "c": 7.086, "beta": 111.56}, "sites": [["Hf", "2a", 0, 0, 0], ["Au", "4i", 0.3356, 0, 0.1577], ["Au", "4i", 0.3339, 0, 0.677], ["In", "2c", 0, 0, 0.5]], "relaxed_in": "r²SCAN", "starting_structure": "a calculated one from the Alexandria database"}, "values": {"filled_shells": {"Hf 5d": {"electrons_per_atom": 3.1, "centre_eV": -3.44, "lower_mark_eV": -6.9, "upper_mark_eV": -0.6}, "Au 5d": {"electrons_per_atom": 9.6, "centre_eV": -5.23, "lower_mark_eV": -6.7, "upper_mark_eV": -3.7}, "In 5s": {"electrons_per_atom": 1.3, "centre_eV": -6.09, "lower_mark_eV": -9.3, "upper_mark_eV": -1.2}, "In 5p": {"electrons_per_atom": 2.4, "centre_eV": -4.26, "lower_mark_eV": -7.8, "upper_mark_eV": -0.9}}, "states_at_the_fermi_level_per_eV_per_atom": 0.18, "mean_states_per_eV_per_atom_in_ranges_from_the_fermi_level": {"−1.5 to 0 eV": 0.31, "−0.3 to 0 eV": 0.22, "0 to 0.3 eV": 0.16, "0 to 1.5 eV": 0.42}, "shares_at_the_fermi_level_percent": {"Hf 5d": 39, "Au 5d": 13, "In 5p": 11, "In 5s": 7, "the rest": 30}, "states_at_the_fermi_level_per_eV_per_atom_of_its_element": {"Hf 5d": 0.41, "Au 5d": 0.034, "In 5s": 0.071, "In 5p": 0.12}}, "ground_state": {"method": "r²SCAN", "program": "our DFT code", "energy_above_hull_meV_per_atom": 9, "magnetic_order": "none"}, "notes_on_the_results": {"notes": ["Within 1.5 eV of the Fermi level the density of states, per eV and atom and averaged over about 0.1 eV, is highest (0.70) at the upper end of that range. Within 1.5 eV of the Fermi level it is lowest (0.16) at +0.15 eV."]}, "run_times": {"this_property": ["Our DFT code, r²SCAN single point with density of states (6 atoms, 726 k-points, 3,610-point k-mesh for the density of states): 37 s on 16 vCPUs (AMD EPYC)."]}}